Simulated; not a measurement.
{"formula": "Li3NbO4", "space_group": "I-43m", "property": "effective masses", "method": {"name": "r²SCAN without spin–orbit coupling or phonons, as the bare bands' conductivity masses, averaged over each edge's carriers at 300 K", "program": "The DFT code and BoltzTraP2 26.3.1"}, "notes": ["The distance to the next band is the least at one k-point, among the states within 0.1 eV of the edge.", "The remaining notes are on the crystal's structure and ground state.", "In a wide-gap oxide of Ti, V, Nb, Ta, Mo or W, the gap in r²SCAN is typically 0 to 15% below the measured edge of absorption, by our tests."], "caution": "Some of these results are doubtful; see the notes after them.", "values": {"electron_mass_mₑ": 1.9, "electron_density_of_states_mass_mₑ": 3.0, "effective_density_of_conduction_states_at_300_K_per_cm3": 1.3e+20, "conduction_bottom_at": "Γ", "distance_to_the_next_conduction_band_eV": 0.0, "hole_mass_mₑ": 9.4, "hole_density_of_states_mass_mₑ": 17, "effective_density_of_valence_states_at_300_K_per_cm3": 1.7e+21, "valence_top_at": "Γ", "distance_to_the_next_valence_band_eV": 0.0}, "structure": {"cell": {"a": 8.397}, "sites": [["Li", "24g", 0.121, 0.121, 0.3938], ["Nb", "8c", 0.3594, 0.3594, 0.3594], ["O", "8c", 0.1134, 0.1134, 0.1134], ["O", "24g", 0.1229, 0.1229, 0.6373]], "relaxed_in": "r²SCAN", "starting_structure": "a measured one from the Crystallography Open Database"}, "ground_state": {"method": "r²SCAN", "program": "dft", "energy_above_hull_meV_per_atom": 0, "magnetic_order": "none"}, "notes_on_the_results": {"notes": ["Two bands meet at the conduction bottom.", "Three bands meet at the valence top."], "on_the_method": {"known_error": "We have no test on bands as narrow as its holes', whose masses depend strongly on the functional, and whose real carriers often hop as small polarons, while in our tests the electrons' masses of 12 semiconductors were 8% off HSE06's."}}, "run_times": {"this_property": ["r²SCAN single point with band energies (32 atoms, 32 k-points, bands at 16 k-points): 15 s on 4 vCPUs (AMD EPYC).", "r²SCAN single point with band energies, 4 runs (32 atoms, 32 k-points): from 18 s (bands at 80 k-points) to 82 s (bands at 320 k-points) on 16 vCPUs, summing to 3.0 min.", "BoltzTraP2, band interpolation and Boltzmann transport (32 atoms, 11 bands, 171 irreducible k-points): 6 s on 4 vCPUs (AMD EPYC).", "Together these used 49 vCPU-minutes."]}}